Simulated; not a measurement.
{"formula": "(C4H10N2)(C6H6O2)", "space_group": "P-1", "property": "effective masses", "method": {"name": "r²SCAN+rVV10 without spin–orbit coupling or phonons, as the bare bands' conductivity masses, averaged over each edge's carriers at 300 K", "program": "The DFT code and BoltzTraP2 26.3.1"}, "notes": ["A carrier's mass is the harmonic mean over directions.", "The distance to the next band is the least at one k-point, among the states within 0.1 eV of the edge.", "Values are capped at 50 mₑ. A heavier mass is only rough, and the interpolation's noise can make it far too light.", "Coordinates of k are in the reciprocal axes of the conventional cell.", "The remaining notes are on the crystal's structure and ground state.", "In a crystal of molecules, the gap in r²SCAN+rVV10 was typically 35 to 45% narrower than by G₀W₀ in our tests."], "caution": "Some of these results are doubtful; see the notes after them.", "values": {"electron_mass_mₑ": 2.8, "electron_masses_by_direction_mₑ": {"at 5° from a": 1.1, "at 14° from [011]": 8.4, "at 15° from [1−11]": 48}, "electron_density_of_states_mass_mₑ": 6.4, "effective_density_of_conduction_states_at_300_K_per_cm3": 4e+20, "conduction_bottom_at": "near k = (0.51, 0.23, −0.31)", "distance_to_the_next_conduction_band_eV": 0.77, "hole_mass_mₑ": 8.0, "hole_masses_by_direction_mₑ": {"at 8° from a": 3.5, "at 9° from the normal to the ac plane": 14, "at 7° from the normal to the ab plane": "over 50"}, "hole_density_of_states_mass_mₑ": 8.8, "effective_density_of_valence_states_at_300_K_per_cm3": 6.6e+20, "valence_top_at": "zone-boundary point k = (0.5, 0, −0.5)", "distance_to_the_next_valence_band_eV": 0.6}, "structure": {"cell": {"a": 5.445, "b": 6.756, "c": 7.116, "alpha": 100.19, "beta": 113.47, "gamma": 90.13}, "sites": [["C", "2i", -0.0051, 0.2114, 0.0713], ["C", "2i", 0.1407, 0.1325, 0.9332], ["C", "2i", 0.3501, 0.5237, 0.6204], ["C", "2i", 0.3847, 0.6831, 0.5295], ["C", "2i", 0.4648, 0.3436, 0.5915], ["H", "2i", 0.0977, 0.3529, 0.1758], ["H", "2i", 0.1615, 0.0503, 0.3055], ["H", "2i", 0.1333, 0.237, 0.8303], ["H", "2i", 0.2097, 0.7589, 0.0271], ["H", "2i", 0.1831, 0.8716, 0.6522], ["H", "2i", 0.2319, 0.5407, 0.7132], ["H", "2i", 0.352, 0.1193, 0.0316], ["H", "2i", 0.4331, 0.2179, 0.6573], ["O", "2i", 0.2832, 0.8635, 0.5557], ["N", "2i", 0.0245, 0.9332, 0.8026]], "relaxed_in": "r²SCAN+rVV10", "starting_structure": "a measured one from the Crystallography Open Database"}, "ground_state": {"method": "r²SCAN+rVV10", "program": "dft", "energy_above_hull_meV_per_atom": 145, "magnetic_order": "none"}, "notes_on_the_results": {"notes": ["Holes, whose edge lies at the zone-boundary point k = (0.5, 0, −0.5): 3.55 mₑ at 8° from a, 13.6 at 9° from the normal to the ac plane and 53 at 7° from the normal to the ab plane, with a harmonic mean of 8.01. Their density-of-states mass, with all bands and valleys, is 8.82 mₑ. At the edge's own wavevector, the next band lies 0.89 eV lower. Among the states within 0.1 eV of the edge, that vertical distance falls to about 0.60 eV."], "on_the_method": {"known_error": "We have no test on crystals of molecules or on bands as narrow as its holes', whose masses depend strongly on the functional, and whose real carriers often hop as small polarons."}}, "run_times": {"this_property": ["r²SCAN+rVV10 single point with band energies, 6 runs (30 atoms, 48 k-points): from 5 s (bands at 1 k-point) to 14 s (bands at 320 k-points) on 16 vCPUs (AMD EPYC), summing to 57 s.", "BoltzTraP2, band interpolation and Boltzmann transport (30 atoms, 2 bands, 639 irreducible k-points): 7 s on 4 vCPUs (AMD EPYC).", "Together these used 16 vCPU-minutes."]}}